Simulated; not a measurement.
{"material": "amorphous SiO₂/largely crystalline HfO₂ with an oxide layer of 75% Lu and 25% La", "family": "dipole layers between amorphous silica and largely crystalline hafnia", "design": {"dopant": "La", "codopant": "Lu", "share": 75}, "added_cations_1e14_per_cm2": {"La": 1.81, "Lu": 5.44}, "method": "Learned potentials made this structure. NEP89 quenched the two films, and PET-MAD relaxed them, and then, with every mass set to 25 u, melted the middle of the stack at 5000 K, held it at 3200 K for 4.5 ps, cooled it to 1400 K in 9 ps and then to 100 K, and relaxed it. r²SCAN at 500 eV (PAW, Γ point, dipole correction) then relaxed it for up to 12 steps, towards 0.12 eV/Å. Atoms tagged 0 stayed where the potentials put them, and those tagged 2 moved as one body. The undoped stacks' and crystalline oxides' values were calculated beforehand in the DFT code, with the same PAW files. A threshold shift is the vacuum step of a blank, which is the same stack with a layer of HfO₂, less this stack's.", "check_against_measurements": "This method missed its check: for six elements, differences between mean shifts were 0.32 V off, where 0.25 was allowed and predicting no change gives 0.44. That supports a large change's direction, and not its size. The other quantities are unchecked. No measured shift was compared for Lu.", "limits": "There is no silicon channel, gate metal or fixed charge, and the layer was put at the interface by hand. The potentials have no explicit long-range electrostatics. PET-MAD's energies favour large dipoles more than r²SCAN's do, so it probably exaggerates differences between layers. The slab's free faces can set its gap. The melt's height is fixed by an assumed volume for each oxide, which the added thickness mostly repeats.", "note": "This is one small glass. Its step scatters from glass to glass by 0.6 to 1.2 V, depending on the layer, so only the mean of many is a prediction. A state's shares are as the DFT code divides it among the atoms, and another division would give other shares.", "zero_of_the_shifts": "The blank only adds HfO₂ to HfO₂, which should shift nothing, yet its vacuum step lies 0.26 ± 0.05 V from that of the stack with no layer, for an unknown cause. So the zero of these shifts is unsure by about that much, and those from the blank were mostly more negative than the measured ones.", "threshold_shift_of_all_cells_V": {"mean": -0.294, "standard_error": 0.073, "cells": 128, "mean_from_the_stack_with_no_layer": -0.029}, "r2SCAN": {"vacuum_step_hafnia_less_silica_eV": -1.88, "slab_gap_eV": 3.624, "highest_filled_state_shares": {"O": 0.88, "Si": 0.01, "Hf": 0.0, "Lu": 0.09, "La": 0.01}, "lowest_empty_state_shares": {"O": 0.4, "Si": 0.0, "Hf": 0.59, "Lu": 0.0, "La": 0.0}, "threshold_shift_V": 0.915, "largest_force_left_eV_per_angstrom": 0.057, "dopants": {"La": {"effective_coordination_number": 5.67, "oxygen_bond_angstrom": 2.438, "share_of_its_oxygens_on_Si": 0.45, "share_of_its_oxygens_on_Hf": 0.45}, "Lu": {"effective_coordination_number": 5.21, "oxygen_bond_angstrom": 2.206, "share_of_its_oxygens_on_Si": 0.48, "share_of_its_oxygens_on_Hf": 0.56}}, "Si_O_Si_bridges": 40, "oxygens_on_one_Si": 16, "O_O_bonds": 0}, "HSE06_on_that_structure": {"vacuum_step_hafnia_less_silica_eV": -2.038, "slab_gap_eV": 4.687}, "structure_from_the_learned_potentials": {"cell_angstrom": [10.5, 10.5, 29.0], "elements": "O Si Si Si O O O Si O O O O O O O Si O O Si Si O O Si O O Si O O Si O Si O Si O Si O O O Si O O O O O Si Si O O O Si O O O O Si O O Si O O O O O Si O Si O Si Si Si O O O O Hf O O O Hf Hf O Hf O Hf Hf O O Hf O O O O Hf O O O O Hf Hf O O O Hf O O Hf O O O O Hf O Hf Hf O O Hf Hf Hf O O O O O O O O O Hf O O Hf Hf Hf Hf O O O O Hf O O O O Lu La O O Lu O O La O O Lu Lu O O Lu O O O Lu O", "tags": "00010101100101010011101101110001011110000001000010010101011110101100010112121211111222221212111212222222112122211212121121221211112122121122211111111111111111111111", "positions_angstrom": [[7.743, 0.365, 5.511], [9.655, 6.299, 8.13], [7.18, 1.645, 6.386], [8.37, 7.097, 10.909], [1.966, 5.513, 5.713], [2.343, 3.367, 9.594], [10.245, 7.582, 7.345], [2.636, 9.84, 10.277], [1.924, 0.845, 10.727], [6.762, 8.245, 5.316], [7.498, 1.3, 7.964], [1.885, 8.968, 11.441], [8.402, 5.485, 7.479], [4.434, 7.833, 11.985], [0.429, 5.288, 8.051], [9.703, 2.013, 11.898], [3.124, 0.401, 6.737], [3.268, 7.054, 7.475], [9.512, 6.069, 13.517], [2.678, 1.521, 16.552], [6.79, 7.262, 10.59], [9.973, 4.476, 5.759], [5.393, 8.024, 15.168], [4.347, 8.937, 14.318], [5.882, 6.712, 7.304], [5.325, 5.236, 13.551], [6.897, 9.7, 12.442], [8.988, 8.538, 11.267], [1.796, 0.036, 7.607], [5.55, 1.588, 6.186], [4.544, 6.226, 8.062], [8.963, 6.739, 14.91], [3.195, 3.532, 8.154], [9.212, 6.574, 9.64], [7.948, 3.395, 13.713], [8.284, 2.738, 12.28], [6.458, 4.072, 13.78], [1.057, 1.199, 8.502], [6.973, 10.341, 8.513], [4.412, 6.795, 5.177], [4.245, 4.676, 7.68], [9.366, 8.758, 5.325], [4.045, 2.17, 8.262], [0.279, 1.968, 13.062], [7.913, 9.271, 5.906], [8.308, 4.665, 6.082], [7.144, 5.593, 5.278], [2.264, 9.379, 8.653], [9.174, 4.484, 13.934], [2.872, 6.86, 5.898], [5.365, 10.351, 8.155], [4.557, 6.436, 9.653], [7.734, 9.245, 7.554], [4.169, 10.096, 10.706], [6.051, 6.814, 5.692], [10.421, 2.565, 10.519], [7.751, 3.126, 6.056], [8.095, 9.876, 11.413], [6.788, 7.342, 20.192], [0.528, 6.332, 13.121], [8.521, 6.184, 12.223], [1.903, 3.441, 7.142], [5.406, 5.489, 11.959], [0.908, 4.65, 6.619], [1.446, 9.052, 14.231], [5.288, 6.836, 11.055], [0.64, 10.018, 6.636], [0.274, 8.526, 6.145], [4.538, 0.976, 7.304], [1.32, 2.094, 9.826], [1.712, 7.989, 5.507], [9.287, 0.442, 11.684], [9.631, 2.71, 18.368], [2.262, 5.675, 22.002], [7.92, 2.018, 19.675], [10.235, 2.18, 21.795], [2.699, 6.832, 15.113], [2.262, 9.175, 22.005], [0.723, 3.928, 18.387], [3.07, 1.996, 19.951], [4.688, 7.97, 16.673], [8.159, 5.819, 19.848], [2.015, 5.683, 18.217], [3.728, 9.174, 23.402], [6.392, 0.431, 22.3], [7.508, 2.182, 22.003], [4.98, 5.68, 21.818], [6.392, 7.429, 22.3], [4.65, 5.761, 18.454], [5.023, 0.428, 23.775], [9.313, 7.462, 20.002], [7.838, 3.931, 23.819], [8.286, 9.247, 19.741], [2.147, 2.242, 18.034], [1.707, 3.919, 20.197], [7.505, 9.181, 22.005], [3.352, 0.829, 13.149], [3.728, 2.174, 23.402], [8.985, 2.179, 23.383], [10.277, 7.43, 23.75], [7.837, 0.432, 23.818], [10.233, 5.678, 21.795], [3.727, 5.674, 23.4], [4.98, 9.18, 21.819], [1.675, 7.337, 20.247], [2.15, 8.514, 16.025], [2.58, 7.424, 23.818], [1.59, 0.456, 20.206], [2.58, 3.924, 23.818], [5.023, 7.426, 23.775], [1.148, 0.424, 22.283], [5.62, 6.525, 14.513], [5.671, 7.479, 18.396], [1.148, 3.924, 22.28], [2.085, 8.758, 18.165], [2.58, 0.424, 23.823], [5.611, 4.003, 18.14], [8.985, 5.678, 23.382], [3.192, 5.736, 19.831], [7.199, 3.968, 20.16], [10.278, 3.926, 23.751], [0.454, 7.598, 16.557], [10.275, 0.429, 23.751], [5.023, 3.928, 23.776], [6.851, 2.359, 18.015], [4.981, 2.181, 21.819], [6.852, 0.391, 20.22], [4.046, 0.389, 19.448], [2.917, 9.316, 19.866], [4.236, 1.162, 16.331], [2.263, 2.173, 22.004], [0.45, 7.36, 18.6], [1.147, 7.425, 22.28], [8.984, 9.179, 23.383], [4.914, 10.028, 12.646], [7.507, 5.68, 22.003], [9.241, 0.511, 19.574], [4.202, 3.639, 19.554], [7.838, 7.429, 23.817], [6.392, 3.93, 22.301], [10.233, 9.179, 21.795], [4.159, 7.717, 19.722], [5.814, 1.019, 13.905], [8.027, 2.651, 15.146], [2.736, 4.832, 15.833], [6.733, 0.726, 15.958], [9.814, 9.024, 18.247], [3.905, 4.531, 13.906], [8.79, 8.505, 16.258], [9.821, 5.46, 18.604], [0.625, 4.323, 16.446], [8.875, 4.622, 16.314], [7.353, 10.221, 10.022], [2.386, 2.646, 15.425], [1.389, 0.216, 12.882], [4.243, 2.352, 14.328], [7.125, 5.721, 18.03], [7.236, 8.81, 18.062], [2.283, 7.478, 13.027], [9.017, 0.078, 16.239], [1.704, 0.222, 16.458], [4.673, 3.931, 16.474], [10.398, 0.562, 17.747], [6.81, 8.779, 15.368]]}, "structure_after_r2SCAN": {"cell_angstrom": [10.5, 10.5, 29.0], "elements": "O Si Si Si O O O Si O O O O O O O Si O O Si Si O O Si O O Si O O Si O Si O Si O Si O O O Si O O O O O Si Si O O O Si O O O O Si O O Si O O O O O Si O Si O Si Si Si O O O O Hf O O O Hf Hf O Hf O Hf Hf O O Hf O O O O Hf O O O O Hf Hf O O O Hf O O Hf O O O O Hf O Hf Hf O O Hf Hf Hf O O O O O O O O O Hf O O Hf Hf Hf Hf O O O O Hf O O O O Lu La O O Lu O O La O O Lu Lu O O Lu O O O Lu O", "tags": "00010101100101010011101101110001011110000001000010010101011110101100010112121211111222221212111212222222112122211212121121221211112122121122211111111111111111111111", "positions_angstrom": [[7.743, 0.365, 5.511], [9.655, 6.299, 8.13], [7.18, 1.645, 6.386], [8.395, 7.036, 10.839], [1.966, 5.513, 5.713], [2.381, 3.365, 9.605], [10.245, 7.582, 7.345], [2.75, 9.78, 10.247], [2.118, 0.815, 10.706], [6.762, 8.245, 5.316], [7.498, 1.3, 7.964], [1.988, 8.913, 11.405], [8.402, 5.485, 7.479], [4.545, 7.667, 12.018], [0.429, 5.288, 8.051], [9.85, 1.816, 11.902], [3.124, 0.401, 6.737], [3.268, 7.054, 7.475], [9.608, 5.931, 13.367], [3.177, 1.205, 16.418], [6.829, 7.214, 10.464], [9.973, 4.476, 5.759], [5.819, 7.746, 15.082], [4.734, 8.774, 14.42], [5.882, 6.712, 7.304], [5.529, 5.058, 13.359], [7.087, 9.398, 12.377], [9.091, 8.468, 10.977], [1.796, 0.036, 7.607], [5.55, 1.588, 6.186], [4.544, 6.226, 8.062], [9.279, 6.491, 14.859], [3.195, 3.532, 8.154], [9.253, 6.374, 9.666], [8.082, 3.213, 13.597], [8.4, 2.495, 12.206], [6.568, 3.804, 13.572], [1.057, 1.199, 8.502], [6.973, 10.341, 8.513], [4.412, 6.795, 5.177], [4.245, 4.676, 7.68], [9.366, 8.758, 5.325], [4.045, 2.17, 8.262], [0.382, 1.757, 13.112], [7.913, 9.271, 5.906], [8.308, 4.665, 6.082], [7.144, 5.593, 5.278], [2.264, 9.379, 8.653], [9.276, 4.338, 13.705], [2.872, 6.86, 5.898], [5.365, 10.351, 8.155], [4.523, 6.434, 9.647], [7.734, 9.245, 7.554], [4.298, 9.911, 10.686], [6.051, 6.814, 5.692], [10.558, 2.48, 10.589], [7.751, 3.126, 6.056], [8.212, 9.77, 11.312], [7.349, 6.903, 20.066], [0.589, 6.16, 12.853], [8.485, 6.251, 12.241], [1.903, 3.441, 7.142], [5.576, 5.334, 11.774], [0.908, 4.65, 6.619], [1.706, 8.809, 14.122], [5.374, 6.738, 10.99], [0.64, 10.018, 6.636], [0.274, 8.526, 6.145], [4.538, 0.976, 7.304], [1.423, 2.046, 9.835], [1.712, 7.989, 5.507], [9.44, 0.27, 11.628], [10.153, 2.323, 18.279], [2.877, 5.231, 21.859], [8.428, 1.603, 19.513], [10.85, 1.736, 21.653], [3.016, 6.574, 14.84], [2.878, 8.732, 21.862], [1.246, 3.533, 18.255], [3.606, 1.548, 19.778], [5.203, 7.445, 16.582], [8.701, 5.386, 19.686], [2.634, 5.253, 18.032], [4.343, 8.73, 23.26], [7.008, -0.013, 22.158], [8.123, 1.738, 21.86], [5.595, 5.236, 21.676], [7.008, 6.985, 22.158], [5.345, 5.288, 18.56], [5.638, -0.016, 23.632], [9.861, 7.039, 19.866], [8.454, 3.487, 23.676], [8.853, 8.842, 19.641], [2.586, 1.813, 17.914], [2.285, 3.518, 20.052], [8.12, 8.737, 21.863], [3.655, 0.643, 13.156], [4.343, 1.73, 23.26], [9.6, 1.735, 23.24], [10.892, 6.986, 23.607], [8.452, -0.012, 23.675], [10.849, 5.234, 21.653], [4.342, 5.23, 23.258], [5.595, 8.736, 21.676], [2.229, 6.897, 20.089], [2.549, 8.218, 15.83], [3.195, 6.98, 23.676], [2.128, 0.006, 20.063], [3.195, 3.48, 23.676], [5.639, 6.982, 23.633], [1.764, -0.02, 22.141], [5.973, 6.315, 14.286], [6.23, 7.05, 18.277], [1.763, 3.48, 22.138], [2.602, 8.35, 17.976], [3.195, -0.02, 23.681], [6.117, 3.565, 17.886], [9.6, 5.234, 23.24], [3.728, 5.311, 19.697], [7.772, 3.538, 20.034], [10.894, 3.482, 23.608], [0.881, 7.204, 16.431], [10.891, -0.015, 23.608], [5.639, 3.484, 23.634], [7.358, 1.929, 17.856], [5.596, 1.737, 21.677], [7.396, -0.054, 20.077], [4.573, -0.057, 19.271], [3.44, 8.885, 19.679], [4.756, 0.954, 16.279], [2.878, 1.729, 21.862], [0.966, 6.976, 18.453], [1.763, 6.981, 22.138], [9.599, 8.735, 23.24], [5.124, 9.802, 12.619], [8.122, 5.236, 21.861], [9.785, 0.128, 19.504], [4.755, 3.083, 19.278], [8.453, 6.985, 23.675], [7.008, 3.486, 22.159], [10.848, 8.735, 21.653], [4.697, 7.324, 19.553], [6.174, 0.812, 13.764], [8.223, 2.535, 15.056], [3.132, 4.612, 15.711], [7.166, 0.422, 15.778], [10.384, 8.681, 18.173], [4.125, 4.351, 13.737], [9.248, 8.222, 16.214], [10.392, 5.062, 18.498], [1.1, 3.972, 16.331], [9.394, 4.365, 16.14], [7.36, 10.265, 10.031], [2.851, 2.367, 15.345], [1.666, 0.111, 12.922], [4.689, 2.216, 14.207], [7.714, 5.288, 17.844], [7.808, 8.365, 17.958], [2.356, 7.25, 12.808], [9.496, -0.204, 16.197], [2.233, -0.115, 16.281], [5.12, 3.739, 16.263], [10.943, 0.228, 17.675], [7.245, 8.486, 15.287]]}, "run_times": ["melt and quench of 2 cells with the learned potential PET-MAD, 64 runs (164 atoms): 2,063 to 4,478 s each on 4 vCPUs (AMD EPYC, Intel Xeon).", "r²SCAN relaxation, 128 runs (164 atoms): 134 to 1,118 s each on 16 vCPUs (AMD EPYC, Intel Xeon).", "HSE06 single point, 4 runs (164 atoms): 460 to 933 s each on 16 vCPUs (AMD EPYC, Intel Xeon)."]}